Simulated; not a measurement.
{"formula": "ZrGeSe3S", "space_group": "Cmc2_1", "property": "Bader charges", "method": {"name": "r²SCAN+rVV10, with Bader's analysis of the density", "program": "our DFT code", "known_error": "In our tests on over 100 crystals, our DFT code's and VASP's mean charges of an element differed by 0.01 e in the median, and by about 0.3 e at most, in perchlorates, where our DFT code's match a calculation with all the electrons."}, "notes": ["Sites are numbered by element in the order of the structure's list, and are given only where an element's atoms differ by 0.05 e or more.", "A Bader charge is not an oxidation state: in a salt it's usually smaller, and in an alloy it also counts how the atoms share the space.", "Our own script averages the atoms' charges, and gives any maximum of the density on a bond between two like atoms of a non-metal or metalloid to those atoms."], "caution": "The crystal's structure or ground state is in some doubt; see the notes after the results.", "values": {"mean_charges_e": {"Zr": 1.93, "Ge": 0.59, "Se": -0.62, "S": -0.66}, "charges_of_unlike_sites_e": {"Se1": -0.68, "Se2": -0.87, "Se3": -0.31}, "mean_basin_volumes_Å3": {"Zr": 13.0, "Ge": 17.7, "Se": 29.2, "S": 25.8}}, "structure": {"cell": {"a": 3.7, "b": 14.892, "c": 10.46}, "sites": [["Zr", "4a", 0, 0.1506, 0], ["Ge", "4a", 0, 0.2769, 0.2042], ["Se", "4a", 0, 0.1158, 0.7324], ["Se", "4a", 0, 0.2228, 0.4255], ["Se", "4a", 0, 0.4842, 0.4804], ["S", "4a", 0, 0.4042, 0.6603]], "relaxed_in": "r²SCAN+rVV10", "starting_structure": "a calculated one from the Open Quantum Materials Database"}, "ground_state": {"method": "r²SCAN+rVV10", "program": "our DFT code", "energy_above_hull_meV_per_atom": 52, "magnetic_order": "none"}, "notes_on_the_results": {"notes": ["The remaining notes are on the crystal's structure and ground state.", "At its size, the gap in r²SCAN+rVV10 is typically 20 to 40% too narrow, by our tests, and can be under half the real one."]}, "run_times": {"this_property": ["Our DFT code, r²SCAN+rVV10 single point with Bader charges (12 atoms, 144 k-points): 45 s on 4 vCPUs (AMD EPYC)."]}}